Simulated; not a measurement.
{"property": "capture of carriers at a defect's level", "host": "4H-SiC", "formula": "SiC", "space_group": "P6_3mc", "defect": "a vacancy of Si next to a vacancy of Si", "symbol": "v_Si–v_Si", "level": "(0/-1)", "lies_on": "the quasi-cubic site of Si and the quasi-cubic site of Si", "series": ["Capture at the levels of v_Si–v_Si in 4H-SiC", "Capture at the (0/-1) level of v_Si in 4H-SiC, alone and with a neighbouring defect"], "method": "Every value is calculated by DFT, and not measured, in our plane-wave PAW DFT code. Each is under its method's name: the screened hybrid HSE06; DD-r²SCAN, which is r²SCAN with a share of 1/ε∞ = 0.151 of unscreened exact exchange; the middle-range hybrid HISS; or plain r²SCAN, whose gap is too narrow. The cell has 160 sites, on r²SCAN's lattice, with a shifted 2×2×2 k-mesh and smooth cutoffs centred on 390 eV (HSE06, DD-r²SCAN, HISS and r²SCAN). Each charge's start came from a search of many sites, shapes and spins in r²SCAN and HSE06, on an earlier build. HSE06 relaxed those starts. To find two states that a downhill path joins, one charge's structure is then given the other charge and relaxed. Each method relaxed both states at those spins, and followed each along the line through the minima, with closed shells kept unpolarised. Lower electronic states were searched for at both minima's structures, and not at the other points. The points take a looser SCF tolerance than the default, which moved a test's energy by under 0.2 meV. Where the carrier leaves its orbital on the defect, the difference of the two curves is extended as a straight line. Levels have Kumagai and Oba's correction (Phys. Rev. B 89, 195205), and count from that method's own band edges. The ions beyond the cell are added, as a second vibration that a point charge displaces, to the relaxation energies, Huang–Rhys factors, light, barriers and cross-sections. Cross-sections follow Alkauskas, Yan and Van de Walle (Phys. Rev. B 90, 075202), on each method's anharmonic curves. All take HSE06's electron–phonon coupling with the bands within 26 meV of the edge, uncorrected for the cell's charge, and a point charge's Sommerfeld factor at HSE06's harmonic mean mass. That analysis is by our own code. There is no spin–orbit coupling, dispersion term, vibrational entropy or narrowing of the gap by vibrations.", "lab_check": {"result": "This kind missed most of the marks that were set before it was compared with measurements. Only its levels passed. The figures are HSE06's, mostly for Si, Ge and GaN, and no gate oxide or silicon nitride was checked.", "levels": "Passed in HSE06 and DD-r²SCAN, and missed in the other two. 55 of 57 were found, and missed by 0.13 eV on average (10% of the gap), and by up to 0.67. DD-r²SCAN's missed by 0.13, HISS's by 0.18 and r²SCAN's by 0.28. Differences within a host missed by 0.14 eV, which is 90% of their mean size, though those over 0.2 eV had the right sign in 93% of pairs. The only three in oxides (Ga₂O₃ and ZnO) were all about 0.4 eV too shallow (34 to 71% of their depth). HSE06's gaps of GaN and AlN are 8% too narrow, and the other hybrids' 5 to 16% too wide. Oxides' gaps may be further off.", "relaxation_energies": "Missed. 20 were too large by 0.17 eV on average (53% of the measured mean), as an offset and not a factor, and the other hybrids' were larger still. In GaN about 0.07 eV of that comes from how the measured ones are defined. Changes within a host were good to 28%, and those over 0.1 eV had the right sign in 96% of pairs. Ten phonon energies were 37% too low, largely as they leave out the ions beyond the cell.", "light": "Missed. All 16 energies were too low, by 0.45 eV on average (17%; DD-r²SCAN's missed by 12% and HISS's by 11%) and by up to 1.3 in ZnO, though changes over 0.2 eV within a host all had the right sign. Ten widths in GaN were within 11% on average, but their order was unreliable.", "cross_sections": "Missed badly. 30 of 44 got a value. The 16 that release under three times their relaxation energy were off by a median factor of 10, and by up to 10⁵. The other 14 were off by a median factor of about 6,000, and by up to 10¹⁰ or more, nearly all too low, as were all 7 at attractive centres.", "barriers": "Missed. The cross-sections' own had a value for only 11, which missed by 0.02 eV on average, or as much as their size. Of the 16 classical barriers on the curves, 8 were under 0.1 eV, and the rest were 0.12 to 2.3 eV. So a high barrier or a small cross-section here doesn't show that the real capture is slow."}, "known_error": "A random sample, of 69 levels of 25 defects, was repeated in HSE06 in a cell about twice as large, at one k-point. In gaps over 2 eV the levels moved by 0.3% of the gap on average, the relaxation energies by 1.5% of their mean and the barriers by 5% of theirs. In narrower gaps those were 1.3%, 7% and 27%, the last mostly in a few cases. Cross-sections typically moved under twofold, but at worst by over 10⁵ (in Ge). By the later, fuller set of those repeats, about one in nine distances between the minima, and one in seven Huang–Rhys factors, moved by 10% or more. Searching 26 crossings in all coordinates changed their barriers by about 20% of their mean, and lowered 5 by over 0.1 eV. In a small cell, VASP's HSE06 repeated 172 sums of the two relaxation energies to 0.3% of their mean in the wider gaps, and to 0.5% in the narrower. In one more it ended in another electronic state, and was 55% higher. A barrier that rests on an extended curve is rough. Searching 61 defects again, with three times the random moves, found a lower state at 7 of their 183 stable charges (4%).", "definitions": "Q is the mass-weighted distance along the straight line from the higher charge's minimum (x = 0) to the lower's (x = 1). A charge's relaxation energy is its energy at the other's structure above its own minimum. Its phonon energy is from the cell's curvature along Q about that minimum, and its Huang–Rhys factor counts the phonons in its relaxation. A barrier on the curves is the least classical energy at which the two states meet, with the carrier at its band's edge. Tunnelling or a crossing off the line can make a real activation energy far lower, and a repulsive centre's field adds to it. Marcus's is (released − λ)²/4λ, for the mean relaxation energy λ, where the two are within twofold. A capture is inverted if it releases more than the final charge's relaxation energy. Light's energies are vertical ones, between the level and that band's edge. They're given where they lie in the gap and both charges keep the carrier on the defect, and don't show that it glows. A width is at half height, for a Gaussian. It takes one vibration along the line for all those in the cell, and so is narrower than they would give wherever soft and stiff ones both take part. A cross-section is for direct capture by many phonons alone, into one final structure, and is the coefficient over √(3kT/m), with the density-of-states mass. It leaves out capture through excited or hydrogen-like states, other vibrations, Auger capture and light, so a real one can be far larger. The carrier is taken to be in its band, though many oxides trap holes by themselves. A host's atom between the sites, with an empty site beside it, has sometimes just swung aside by about 1 Å, with its bonds whole. A small v is a vacancy.", "notes_with_values_in_HSE06_unless_they_name_another_method": ["Some of these results are doubtful; see the notes after them."], "band_gap_eV": {"HSE06": 3.14, "DD-r²SCAN": 3.5, "HISS": 3.68, "r²SCAN": 2.61}, "level_above_valence_band_eV": {"HSE06": 1.69, "DD-r²SCAN": 1.86, "HISS": 2.11, "r²SCAN": 1.3}, "distance_between_the_minima_u½Å": {"HSE06": 0.87, "DD-r²SCAN": 0.92, "HISS": 1.16, "r²SCAN": 0.79}, "longest_move_of_an_atom_Å": {"HSE06": 0.1, "DD-r²SCAN": 0.09, "HISS": 0.11, "r²SCAN": 0.09}, "part_of_each_relaxation_energy_from_ions_beyond_the_cell_eV": 0.09, "states": [{"charge": 0, "net_spin_μB": 2, "structure_in_HSE06": "A 4-fold site of Si is empty. A 4-fold site of Si is empty. The two empty sites are 3.08 Å apart. Of the host's other atoms, these have drawn together: C–C from 3.08 to 1.39 Å. Of the host's other atoms, these have drawn apart: C–Si from 1.88 to 3.00 Å.", "relaxation_energy_eV": {"HSE06": 0.41, "DD-r²SCAN": 0.45, "HISS": 0.52, "r²SCAN": 0.34}, "phonon_energy_meV": {"HSE06": 60, "DD-r²SCAN": 59, "HISS": 55, "r²SCAN": 59}, "Huang_Rhys_factor": {"HSE06": 6.2, "DD-r²SCAN": 6.8, "HISS": 8.5, "r²SCAN": 5.0}}, {"charge": -1, "net_spin_μB": 3, "structure_in_HSE06": "One C lies between the sites, with 1 C at 1.38 Å and 2 Si at 1.90 to 1.92 Å. A 4-fold site of Si is empty, 1.62 Å from the C. A 4-fold site of Si is empty, 2.87 Å from the C. A 4-fold site of C is empty, 1.00 Å from the C. Of the host's other atoms, these have drawn apart: C–Si from 1.88 to 3.01 Å.", "relaxation_energy_eV": {"HISS": 0.51, "r²SCAN": 0.3}, "phonon_energy_meV": {"HSE06": 58, "DD-r²SCAN": 59, "HISS": 56, "r²SCAN": 56}, "Huang_Rhys_factor": {"HSE06": 5.3, "DD-r²SCAN": 6.0, "HISS": 8.3, "r²SCAN": 4.5}}], "electron_capture": {"reaction": "v_Si–v_Si(0) + e⁻ → v_Si–v_Si(-1)", "centre": "neutral", "energy_released_eV": {"HSE06": 1.45, "DD-r²SCAN": 1.64, "HISS": 1.57, "r²SCAN": 1.31}, "barrier_rests_on_an_extended_curve_in": "HSE06, DD-r²SCAN, HISS and r²SCAN", "barrier_on_the_curves_eV": {"HSE06": "0.6 to 0.9, by whether the extension is straight or follows the carrier's eigenvalue", "DD-r²SCAN": 0.98, "HISS": 0.79, "r²SCAN": "0.6 to 1.0, by whether the extension is straight or follows the carrier's eigenvalue, whose 0.6 is usually the nearer"}, "Marcus's_barrier_eV": {"HSE06": 0.73, "DD-r²SCAN": 0.88, "HISS": 0.54, "r²SCAN": 0.75}, "emitted_light_eV": {"HSE06": 1.09, "DD-r²SCAN": 1.24, "HISS": 1.06, "r²SCAN": 1.01}, "its_width_at_0_K_eV": {"HISS": 0.38, "r²SCAN": 0.33}, "absorbed_light_that_frees_the_carrier_eV": {"HSE06": 1.86, "DD-r²SCAN": 2.09, "HISS": 2.09, "r²SCAN": 1.65}, "direct_multiphonon_cross_section_at_300_K_cm²": {"DD-r²SCAN": 5.5e-21, "HISS": 7e-20}, "its_range_among_the_hybrids_in_decades": 1.1, "in_HSE06": {"coupling_eV_per_u½Å": 0.03, "coupling_taken_at": "v_Si–v_Si(-1)", "Sommerfeld_factor_at_300_K": 1.0}}, "hole_capture": {"reaction": "v_Si–v_Si(-1) + h⁺ → v_Si–v_Si(0)", "centre": "attractive", "energy_released_eV": {"HSE06": 1.69, "DD-r²SCAN": 1.86, "HISS": 2.11, "r²SCAN": 1.3}, "barrier_rests_on_an_extended_curve_in": "HSE06, DD-r²SCAN, HISS and r²SCAN", "barrier_on_the_curves_eV": {"HSE06": 1.07, "DD-r²SCAN": 1.25, "HISS": 1.9, "r²SCAN": 0.66}, "Marcus's_barrier_eV": {"HSE06": 1.11, "DD-r²SCAN": 1.22, "HISS": 1.23, "r²SCAN": 0.74}, "emitted_light_eV": {"HSE06": 1.28, "DD-r²SCAN": 1.42, "HISS": 1.59, "r²SCAN": 0.95}, "its_width_at_0_K_eV": {"HSE06": 0.41, "DD-r²SCAN": 0.42, "HISS": 0.41, "r²SCAN": 0.38}, "absorbed_light_that_frees_the_carrier_eV": {"HSE06": 2.05, "DD-r²SCAN": 2.26, "HISS": 2.62, "r²SCAN": 1.6}, "doubts_on_the_cross_section": "In HSE06 the capture releases over three times its relaxation energy, where one vibration gives far too little, and other routes usually take over. An attractive centre often captures much faster through its hydrogen-like states.", "direct_multiphonon_cross_section_at_300_K_cm²": {"HSE06": 2.2e-21, "DD-r²SCAN": 3.1e-22, "HISS": 5.6e-24, "r²SCAN": 1.5e-19}, "its_range_among_the_hybrids_in_decades": 2.6, "in_HSE06": {"coupling_eV_per_u½Å": 0.0095, "coupling_taken_at": "v_Si–v_Si(-1)", "Sommerfeld_factor_at_300_K": 13.0, "coefficient_at_300_K_cm³_per_s": 2e-14, "cross_section_cm²": {"150 K": 2e-21, "450 K": 4.7e-21}, "its_activation_energy_near_300_K_eV": 0.03}}, "agreement_between_methods": {"the_level_lies": {"in the gap's upper half": "HSE06, DD-r²SCAN and HISS", "in the gap's lower half": "r²SCAN"}, "the_lower_barrier_on_the_curves_is": {"the electron's": "DD-r²SCAN and HISS"}, "the_electron's_capture_is": {"inverted": "HSE06, DD-r²SCAN, HISS and r²SCAN"}, "the_hole's_capture_is": {"inverted": "HSE06, DD-r²SCAN, HISS and r²SCAN"}, "range_of_λ_among_the_hybrids_as_percent_of_its_mean": 30}, "atoms_in_HSE06": {"orbital_that_takes_the_carrier": "By Löwdin's projections at x = 0.5 and one k-point, which can make like atoms differ, it has 69% on C6 (mostly p), and 5% on the half of the atoms that is furthest from the defect.", "bonds_and_near_distances_that_change_most_Å_from_0_to_-1": ["C6–C7 3.452 → 3.364", "C6–C1 3.265 → 3.205", "C6–C2 3.268 → 3.211", "Si2–C6 1.833 → 1.783", "C6–Si1 1.849 → 1.800", "C6–Si3 1.847 → 1.803", "Si2–C8 1.896 → 1.919", "Si3–C9 1.872 → 1.894", "Si1–C3 1.826 → 1.848"], "shortest_distances_between_a_vacancy's_neighbours_Å": ["C–C 1.39 → 1.38 (3.08 in the perfect crystal)", "C–C 3.26 → 3.21 (3.08 in the perfect crystal)", "C–C 3.27 → 3.21 (3.08 in the perfect crystal)", "C–C 3.25 → 3.26 (3.08 in the perfect crystal)", "C–C 3.26 → 3.27 (3.08 in the perfect crystal)", "C–C 3.28 → 3.30 (3.08 in the perfect crystal)"], "columns": "atom | place at x = 0, in Å from the defect's middle | move to x = 1, in Å | moments at x = 0 and 1, in μB | Bader charges likewise", "nearest_atoms": ["C1 | 1.49 0.19 -0.86 | 0.01 0.00 -0.02 | 0.00 0.01 | -1.31 -1.32", "C2 | 2.16 1.41 -0.84 | 0.01 -0.01 -0.03 | 0.00 0.01 | -1.46 -1.46", "C3 | -0.77 -1.34 2.01 | 0.00 0.01 0.04 | 0.38 0.47 | -2.46 -2.38", "C4 | -0.78 -3.24 -0.66 | 0.00 0.02 0.01 | 0.45 0.38 | -2.39 -2.47", "C5 | -2.45 -0.38 -0.67 | 0.00 0.00 0.00 | 0.46 0.45 | -2.38 -2.40", "C6 | 0.77 1.34 2.11 | 0.00 0.01 -0.10 | -0.57 0.07 | -2.25 -2.73", "C7 | -0.95 2.33 -0.71 | 0.00 0.00 0.00 | 0.58 0.55 | -2.24 -2.28", "Si1 | -0.79 0.42 2.50 | 0.06 0.05 -0.01 | -0.01 0.05 | 2.88 2.88", "Si2 | 0.74 3.12 2.54 | 0.00 -0.06 -0.01 | -0.05 0.01 | 2.88 2.87", "Si3 | 2.32 0.43 2.54 | -0.06 0.04 -0.02 | -0.05 0.01 | 2.88 2.87", "C8 | 2.31 3.98 1.90 | 0.00 0.00 0.01 | 0.00 0.00 | -2.84 -2.85", "C9 | 2.32 -1.32 1.89 | 0.00 0.01 0.00 | 0.00 0.00 | -2.87 -2.86", "C10 | -0.77 0.45 4.42 | -0.01 -0.01 0.01 | -0.01 0.03 | -2.83 -2.85", "C11 | 0.77 3.13 4.43 | 0.00 0.01 0.00 | -0.03 0.00 | -2.84 -2.87"]}, "curves_in_HSE06": {"columns": "x | Q in u½Å | the cell's energy in eV above its own minimum, of v_Si–v_Si(0) | of v_Si–v_Si(-1). Brackets mark a point that the curve leaves out, as one charge's electrons are changing their state there or before it, and a dash one that wasn't obtained.", "points": ["-2.88 | -2.51 | 2.585 | (3.332)", "-2.09 | -1.82 | 1.392 | (2.050)", "-1.36 | -1.19 | 0.596 | (1.165)", "-0.65 | -0.57 | 0.140 | (0.598)", "0.00 | 0.00 | 0.000 | (0.268)", "0.25 | 0.22 | 0.020 | 0.161", "0.50 | 0.44 | 0.082 | 0.074", "0.75 | 0.65 | 0.183 | 0.019", "1.00 | 0.87 | 0.325 | 0.000", "1.68 | 1.47 | 0.905 | 0.149", "2.37 | 2.06 | (1.066) | 0.605", "3.07 | 2.67 | – | 1.400", "3.81 | 3.32 | – | 2.597"]}, "repeats": {"HSE06_in_96_sites_at_one_k_point": {"level_above_valence_band_eV": 1.61, "distance_u½Å": 0.85, "relaxation_energies_eV": [0.42, 0.38], "barriers_eV": {"electron": "0.8 to 1.1, by whether the extension is straight or follows the carrier's eigenvalue, whose 0.8 is usually the nearer"}, "sum_of_that_cell's_own_two_relaxation_energies_at_those_structures_eV": {"HSE06 in our DFT code": 0.593, "HSE06 in VASP 6.6.1, at 600 eV": 0.589, "the RPA on HSE06's orbitals, in our DFT code, for which one k-point is rough, above all in a narrow gap": 0.48}}, "HSE06_in_320_sites_at_one_k_point": {"level_above_valence_band_eV": 1.67, "distance_u½Å": 0.9, "relaxation_energies_eV": [0.41], "barriers_eV": {"electron": "0.6 to 0.9, by whether the extension is straight or follows the carrier's eigenvalue"}, "cross_sections_at_300_K_cm²": {"hole": 6.5e-22}}, "hole's_barrier_in_HSE06_by_a_search_in_all_coordinates_eV": "1.03, by extrapolation"}, "host_crystal": {"primitive_cell_Å": ["3.0779 0.0000 0.0000", "-1.5390 2.6655 0.0000", "0.0000 0.0000 10.0772"], "supercell_matrix": [[0, 4, 0], [2, -1, -1], [-5, -2, 0]], "nearest_image_Å": 12.3, "means_over_directions_in_r²SCAN": {"optical_permittivity": 6.64, "static_permittivity": 10.0, "mean_longitudinal_optical_phonon_meV": 121}, "masses_of_one_band_and_valley_in_HSE06": {"electron": {"density_of_states": 0.35, "harmonic_mean": 0.34}, "hole": {"density_of_states": 1.6, "harmonic_mean": 0.68}}}, "notes_on_the_results": {"notes_with_values_in_HSE06_unless_they_name_another_method": ["The search for starts, in HSE06 or r²SCAN, met a state well under its own lowest v_Si–v_Si(0), at this charge or another, in which the host had rearranged further or another defect had formed. That state wasn't taken as a start.", "In the search for starts v_Si–v_Si(0) had another spin within 0.1 eV, so its spin is undecided.", "v_Si–v_Si(0) has opposed moments, and may be a broken-symmetry stand-in for its true spin state.", "The search for starts, in HSE06 or r²SCAN, met a state well under its own lowest v_Si–v_Si(-1), at this charge or another, in which the host had rearranged further or another defect had formed. That state wasn't taken as a start.", "In the search for starts v_Si–v_Si(-1) had another spin within 0.1 eV, so its spin is undecided.", "In HSE06, DD-r²SCAN, HISS and r²SCAN v_Si–v_Si(-1) changes its electronic state on the way to the conduction band, probably as its remaining hole hops to the carrier's atom. Its curve is extended from before that change."]}, "run_times": ["HSE06 relaxation and search for lower electronic states in our DFT code, 3 runs (158 atoms): 26 s each on one H200.", "HSE06 in our DFT code: both charges' relaxations, the points of both curves, and the searches for lower electronic states, 3 runs (94 to 318 atoms): 94 to 253 s each on one H200.", "HSE06 relaxation of the perfect supercell, and band edges in the primitive cell, in our DFT code, 3 runs (96 to 320 atoms): 11 to 17 s each on one H200.", "HSE06 electron–phonon couplings with the band edges in our DFT code, 2 runs (158 to 318 atoms): 113 to 254 s each on one H200.", "DD-r²SCAN in our DFT code: both charges' relaxations, the points of both curves, and the searches for lower electronic states (158 atoms): 262 s on one H200.", "DD-r²SCAN relaxation of the perfect supercell, and band edges in the primitive cell, in our DFT code (160 atoms): 15 s on one H100.", "HISS in our DFT code: both charges' relaxations, the points of both curves, and the searches for lower electronic states (158 atoms): 235 s on one H200.", "HISS relaxation of the perfect supercell, and band edges in the primitive cell, in our DFT code (160 atoms): 33 s on one H200.", "r²SCAN in our DFT code: both charges' relaxations, the points of both curves, and the searches for lower electronic states (158 atoms): 702 s on 32 vCPUs (AMD EPYC).", "r²SCAN relaxation of the perfect supercell, and band edges in the primitive cell, in our DFT code (160 atoms): 17 s on 32 vCPUs (AMD EPYC).", "HSE06 search for the two states' crossing in all coordinates, in our DFT code (158 atoms): 794 s on one H200.", "HSE06 search for the two states' crossing in all coordinates, in our DFT code (158 atoms): 319 s on one H100.", "two points in the RPA on HSE06's orbitals in our DFT code, in the small cell, 2 runs (94 atoms): 167 to 185 s each on one H200."]}